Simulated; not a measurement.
{"material": "amorphous SiO₂/largely crystalline HfO₂ with an oxide layer of 50% Dy and 50% Nb", "family": "dipole layers between amorphous silica and largely crystalline hafnia", "design": {"dopant": "Dy", "codopant": "Nb", "share": 50}, "added_cations_1e14_per_cm2": {"Dy": 3.63, "Nb": 3.63}, "method": "Learned potentials made this structure. NEP89 quenched the two films, and PET-MAD relaxed them, and then, with every mass set to 25 u, melted the middle of the stack at 5000 K, held it at 3200 K for 4.5 ps, cooled it to 1400 K in 9 ps and then to 100 K, and relaxed it. r²SCAN in our DFT code at 500 eV (PAW, Γ point, dipole correction) then relaxed it for up to 12 steps, towards 0.12 eV/Å. Atoms tagged 0 stayed where the potentials put them, and those tagged 2 moved as one body. The undoped stacks' and crystalline oxides' values were calculated beforehand in our DFT code, with the same PAW files. A threshold shift is the vacuum step of a blank, which is the same stack with a layer of HfO₂, less this stack's. The learned potential is poor for open 4f shells, so it melted Y in place of Dy, and only the DFT relaxation tells the two apart. There Dy is trivalent, with its 4f electrons held in the core, so their levels are left out of the gap.", "check_against_measurements": {"summary": "This method missed its check against measured shifts twice. At first, against the stack with no layer, only three of La, Al, Y, Mg and Sc had the right sign, where four were asked. The blank was brought in after that, and Ti, Ta, Sr and three lanthanides were tried, the last with Y standing in for them in the melt. Differences between layers were then 0.32 V off (root mean square), where 0.25 was allowed and predicting no change gives 0.44. Against the blank, ten of the 11 shifts were too negative, and two of the three measured as positive weren't reproduced. The most negative shift was about twice the largest reported for it, and for the four new elements with negative measured shifts, differences were no better than predicting none. So the check supports a large change's direction, and not its size. Most measured doses are unknown, and two values are inferred from abstracts. The other elements, and the gap, thickness and energy, are unchecked.", "properties": {"threshold shift": {"bar": "missed, with differences between layers 0.32 V off, where 0.25 was allowed and predicting no change gives 0.44, and two of three measured positive shifts not reproduced", "least_change_taken_as_resolved": "0.75 V"}}}, "limits": "There is no silicon channel, gate metal or fixed charge, and the layer was put at the interface by hand. The potentials have no explicit long-range electrostatics. PET-MAD's energies favour large dipoles more than r²SCAN's do, so it probably exaggerates differences between layers. The slab's free faces can set its gap. The melt's height is fixed by an assumed volume for each oxide, which the added thickness mostly repeats.", "caution": "Some of these results are doubtful; see the notes after them.", "zero_of_the_shifts": "The blank only adds HfO₂ to HfO₂, which should shift nothing, yet its vacuum step lies 0.26 ± 0.05 V from that of the stack with no layer, for an unknown cause. So the zero of these shifts is unsure by about that much, and those from the blank were mostly more negative than the measured ones.", "cells": 126, "threshold_shift_V": {"mean": -0.308, "standard_error": 0.074}, "added_thickness_angstrom": {"mean": 2.955, "standard_error": 0.024}, "slab_gap_r2SCAN_plus_HSE06_opening_eV": {"mean": 4.315, "standard_error": 0.042}, "energy_per_cation_from_crystalline_oxide_eV": {"mean": -0.12, "standard_error": 0.028}, "single_cells_shifts_V": [0.62, 0.82, -0.23, -0.29, -0.97, 0.28, 0.03, -1.64, -1.01, -1.12, -1.05, -0.95, -0.85, -3.45, 0.14, -0.06, -1.08, -0.43, 0.78, -1.44, -0.8, -0.43, -1.41, 0.32, -0.86, 0.22, 0.26, 0.09, -0.26, -0.14, -0.75, -2.06, -0.54, -0.91, 2.09, -1.06, -0.09, 0.33, -1.17, -0.54, 0.3, 0.11, -1.54, -0.24, 0.32, 0.62, -0.36, 0.99, 0.11, 0.3, -0.44, -0.14, 0.63, 0.03, 0.2, -1.11, 0.78, 0.15, -1.17, 0.54, 0.06, 0.04, -0.88, -0.66, 1.04, 0.43, -0.1, 0.04, -0.22, 0.16, 0.89, 0.0, 0.06, 0.7, -2.93, -1.03, 0.71, -1.33, 0.08, -1.14, 0.29, -0.36, -0.69, -0.88, -0.22, -1.11, -0.17, -1.2, -1.19, -0.45, -0.1, -1.11, -0.45, 0.07, -1.66, 1.18, 0.35, -0.6, -1.31, 0.43, 0.51, -0.72, 0.56, -0.14, -0.72, -0.27, 0.17, -0.52, -0.32, -0.85, -1.22, -0.48, -1.2, -0.33, -0.86, -0.24, -0.55, -0.37, 0.42, 2.47, 0.95, -0.21, -1.22, -0.43, -0.79, 0.26], "report": "Means over 126 cells, each ± its standard error. Learned potentials melted, quenched and relaxed them, and r²SCAN relaxed their middles further.\nLeft out: 1 because the gap was under 0.2 eV; 1 because an atom of the melt reached an outer face.\nThreshold shift from the blank: −0.31 ± 0.07 V. Single cells scatter by 0.83 V, with quartiles of −0.87, −0.25 and +0.22 V.\nThat is a dipole of −0.11 ± 0.03 D for each added cation, counted positive where the hafnia's side is positive.\nFrom the stack with no layer, the shift would be −0.04 ± 0.07 V. The check against measurements didn't settle which zero is better.\nFormal ionic charges on the same atoms, with no electronic screening, would give −0.36 ± 0.35 V from the blank.\nIn 4 of the cells, HSE06 at fixed atoms moves the shift by +0.03 ± 0.02 V. That isn't included.\nMeasured with Dy alone, in other stacks: about −0.25 V from a 1 nm cap, of which an unknown share reached the interface (Van Elshocht et al., Journal of Vacuum Science and Technology B 27, 209, 2009).\nNo measured shift was compared for Nb.\nDy: effective coordination number 5.3, with Dy–O bonds of 2.26 Å. Of its oxygens, 36% also bind Si and 51% Hf. Its depths have a standard deviation of 1.8 Å.\nNb: effective coordination number 4.6, with Nb–O bonds of 1.92 Å. Of its oxygens, 24% also bind Si and 53% Hf. Its depths have a standard deviation of 1.8 Å.\nAgainst the stack with no layer, Si–O–Si bridges change by −1.2 ± 0.2 a cell, and oxygens on just one Si by +2.6 ± 0.3. Against the blank, whose HfO₂ itself opens about two bridges, they change by +0.8 ± 0.2 and −1.5 ± 0.4.\nThickness added to the stack with no layer: +2.95 ± 0.02 Å. The melt was held 2.95 Å taller, by an assumed 40.7 Å³ for each added cation with its oxygen, so this thickness mostly repeats an input.\nGap of the whole slab: 4.32 ± 0.04 eV, against 5.09 in the blank. It is r²SCAN's mean of 3.20 eV, plus the 1.11 eV that HSE06 adds in 4 of the cells.\nIn r²SCAN the highest filled state lies 95% on O, with 39% in the two unmelted outer layers. In r²SCAN the lowest empty state lies 60% on Nb, 33% on O, with 3% in the two unmelted outer layers. A state's shares are as our DFT code divides it among the atoms, and another division would give other shares.\nEnergy to take in a cation from Dy₂O₃ (space group 206, relaxed in r²SCAN in VASP) and Nb₂O₅ (space group 15, relaxed in r²SCAN in VASP): −0.12 ± 0.03 eV. It includes what the fast quench leaves in the glass.\nThe learned potential is poor for open 4f shells, so it melted Y in place of Dy, and only the DFT relaxation tells the two apart. There Dy is trivalent, with its 4f electrons held in the core, so their levels are left out of the gap.\nr²SCAN's root mean square force on the melted atoms was 0.19 eV/Å before it relaxed them. The largest force left in a cell has a median of 0.11 eV/Å, and is at most 1.07.", "notes_on_the_results": {"known_limit": "Where our DFT code holds a lanthanide's 4f shell in the core, it uses pslibrary's PAW files with an added f projector. That projector was set by agreement with VASP, so a repeat in VASP isn't wholly independent. "}, "run_times": ["melt and quench of 2 cells with the learned potential PET-MAD, 64 runs (168 atoms): 1,987 to 5,715 s each on 4 vCPUs (AMD EPYC, Intel Xeon).", "r²SCAN relaxation in our DFT code, 127 runs (168 atoms): 121 to 622 s each on 16 vCPUs (AMD EPYC, Intel Xeon).", "HSE06 single point in our DFT code, 4 runs (168 atoms): 424 to 1,151 s each on 16 vCPUs (AMD EPYC, Intel Xeon)."]}